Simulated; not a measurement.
{"film": "amorphous In–Ga–Zn oxide (In:Ga:Zn = 1:3:6)", "defect": "one added H", "method": "Plane-wave PAW DFT in VASP 6.6.1, with the potentials In_d, Ga_d_GW, Zn, O and H, at 450 eV, in a periodic amorphous cell of about 72 metal atoms, made self-consistent at the one k-point (¼, ¼, ¼). Each run begins with a rough one in PBEsol, which in a charged cell gives a BRMIX warning, as it starts from neutral atoms. Every run is a single point at a structure that r²SCAN relaxed in our DFT code, in a cell that a learned potential had quenched. A defect's structure is a minimum from a search about one site. It needn't be the lowest there, nor its charge the stable one. The cell has one defect for about 100 O, and a uniform background cancels any charge. Its O are matched to the perfect film's by the least movement, which also names any vacant site, and a distance from the defect is from the nearest of that site and its H. The O K edge is the absorption of X-rays by one O's 1s electron, in the dipole approximation, as the mean of three polarisations. The cell is made self-consistent, without spin, with a whole 1s electron or half of one taken from that O and from the cell, in the meta-GGA r²SCAN or LAK. With that density held, the empty levels are found at four special k-points. A line's energy is its level, plus the cost in total energy of the whole hole in the same functional, plus one constant for each method, which puts crystalline ZnO's highest peak at 537.6 eV, the median of seven published spectra, which span 1.1 eV. Lines are Gaussians, 1 eV wide at half height, and there are no vibrations or excitations of a second electron. Everything is for 528 to 548 eV. The edge is where the cross-section first reaches 0.25 Mb, the mean energy is weighted by it, and a peak is a maximum that stands out by 3% of the highest. An initial-state shift is the depth of r²SCAN's 1s level with no hole, less the mean in the perfect cell. For that, the levels of the half of the atoms that lie furthest from the defect are aligned with the perfect cell's. The O is the hydroxyl's, or at a vacancy the one within 4 Å whose level the vacancy changes most, up or down. It's compared with the O at the same site of the perfect film. A film's spectrum would be the mean over all its O. The initial-state shifts aren't corrected for the charged defect's periodic images or background. In, Ga and Zn count as bonded to O within 2.65, 2.35 and 2.5 Å, and to H within 2.45, 2.2 and 2.25, and H to O within 1.3.", "film's_making": "The film is modelled by 8 cubic, periodic and stoichiometric cells of 154 atoms, with no surface and no hydrogen of their own. A learned potential cooled each from a melt, at 10 K/ps from 1,900 to 700 K, at no pressure. r²SCAN relaxed the cells to zero pressure, though a cube keeps a shear stress of about 1 GPa, and aged them: it put a vacancy (neutral, and +2) or a proton at each O, or a hydride beside each metal atom, relaxed, undid that and relaxed again, and kept any form that was over 0.04 eV lower with no O–O or metal–metal bond. A wider search can still find lower ones. A sputtered or ALD film isn't made so, and its structure may differ.", "known_errors": "At three sites in r²SCAN with a whole hole, a 3×3×3 mesh in place of the four k-points changed the cross-section by 1% on average, and moved the edge and peaks by at most 0.1 eV, though a faint peak can come or go. No larger cell was tried, and no second code has repeated a spectrum.", "lab_check": "Six measured peaks of crystalline β-Ga₂O₃, In₂O₃ and Mg(OH)₂ were compared with our nearest ones. On the scale that we had fixed beforehand, from the highest peaks of ZnO and MgO, r²SCAN's with a whole hole were 1.0 eV off on average, or 30% of the peaks' spacing, which misses our bar of 15%. That matched different peaks of MgO, so after seeing the spectra we set the scale here on ZnO alone. On it the miss is 0.5 eV (15%) with a whole hole in either functional, which is no fresh test. Half a hole does as well on the oxides, but gives no separate first peak in the hydroxide. The heights weren't checked, and we found no measured spectrum of a film like these or of a defect.", "series": "O K edges: added H atoms in amorphous In–Ga–Zn oxide (In:Ga:Zn = 1:3:6)", "cell": {"name": "cell 8, site 110", "atoms_with_no_defect": "In7 Ga21 Zn42 O84", "side_Å": 12.48, "film's_density_g/cm³": 5.44}, "charge": "+1", "hydrogen_is": "a hydroxyl", "atoms_within_4_Å_of_the_defect_or_described_below,_by_their_numbers_in_this_cell,_xyz_in_Å": "H 154: 0.00 0.00 0.00; O 104: 0.75 -0.11 0.66; O 118: -1.26 0.49 -0.96; Zn 49: 1.43 1.79 0.29; Zn 38: -0.02 -1.81 1.61; Zn 64: 2.62 -0.86 0.25; O 90: -1.90 -1.73 1.32; Zn 44: -1.21 2.44 -0.98; In 0: -2.86 -0.56 -0.08; In 5: -0.70 -0.20 -2.87; O 87: 0.80 2.83 -1.27; O 148: 1.34 0.23 -3.09; O 143: 0.41 -3.37 0.35; O 110: 3.28 1.02 0.12; Ga 15: 0.88 -3.03 -1.41; O 131: 2.55 -2.04 -1.28; O 136: -0.21 -2.30 -2.68; O 77: -1.63 3.22 0.83; O 89: 1.24 3.30 1.52; O 82: -3.67 1.01 1.12", "O": "atom 104", "is": "a hydroxyl's O", "neighbours_(and_how_many_O_each_metal_has)": "Zn at 2.05 Å (4 O), Zn at 2.06 Å (4 O), Zn at 2.09 Å (4 O); H at 1.005 Å", "from_the_defect_Å": 1.0, "in_the_perfect_film": "Zn at 1.94 Å (4 O), Zn at 1.96 Å (4 O), Zn at 1.97 Å (4 O), In at 2.36 Å (6 O)", "moved_from_there_Å": 0.7, "initial-state_shift_in_r²SCAN_eV": 0.84, "of_which_the_change_from_the_perfect_film_eV": 1.12, "absorption_in_the_perfect_film": {"cross-section_in_Mb_at_every_0.5_eV_from_528_eV": {"r²SCAN, whole hole": "0.00 0.00 0.00 0.00 0.00 0.01 0.05 0.13 0.28 0.49 0.73 0.97 1.05 0.99 1.06 1.07 0.86 0.66 0.55 0.55 0.61 0.66 0.65 0.59 0.49 0.41 0.36 0.34 0.35 0.39 0.39 0.41 0.50 0.56 0.51 0.44 0.38 0.33 0.33 0.35 0.36", "r²SCAN, half a hole": "0.00 0.00 0.00 0.00 0.01 0.04 0.10 0.18 0.29 0.44 0.64 0.88 0.93 1.01 1.22 1.26 1.06 0.80 0.70 0.74 0.84 0.88 0.82 0.73 0.62 0.51 0.43 0.42 0.45 0.46 0.46 0.53 0.64 0.63 0.57 0.50 0.42 0.40 0.41 0.40 0.38", "LAK, whole hole": "0.00 0.00 0.00 0.00 0.00 0.02 0.06 0.17 0.34 0.56 0.81 1.00 1.04 1.00 1.03 0.96 0.75 0.59 0.52 0.55 0.60 0.62 0.61 0.56 0.48 0.39 0.33 0.32 0.35 0.38 0.40 0.43 0.51 0.54 0.47 0.41 0.35 0.32 0.32 0.34 0.35"}, "peaks_in_eV_(and_Mb)": {"r²SCAN, whole hole": "533.9 (1.05), 535.3 (1.09), 538.6 (0.67), 544.5 (0.56)", "r²SCAN, half a hole": "535.3 (1.28), 538.4 (0.88), 544.2 (0.65)", "LAK, whole hole": "533.8 (1.05), 535.0 (1.03), 538.4 (0.62), 544.4 (0.54)"}, "edge_eV": {"r²SCAN, whole hole": 531.91, "r²SCAN, half a hole": 531.82, "LAK, whole hole": 531.77}, "mean_energy_eV": {"r²SCAN, whole hole": 538.55, "r²SCAN, half a hole": 538.77, "LAK, whole hole": 538.44}}, "absorption_with_the_defect": {"cross-section_in_Mb_at_every_0.5_eV_from_528_eV": {"r²SCAN, whole hole": "0.00 0.00 0.00 0.00 0.00 0.00 0.00 0.00 0.01 0.03 0.11 0.25 0.42 0.58 0.76 0.89 0.92 1.04 1.21 1.10 0.89 1.07 1.54 1.51 0.98 0.64 0.51 0.44 0.42 0.39 0.38 0.38 0.38 0.37 0.35 0.39 0.45 0.42 0.36 0.37 0.39", "r²SCAN, half a hole": "0.00 0.00 0.00 0.00 0.00 0.00 0.00 0.00 0.02 0.07 0.15 0.23 0.32 0.44 0.57 0.63 0.73 1.06 1.32 1.17 0.91 0.76 0.82 1.08 1.32 1.29 1.09 0.98 0.89 0.73 0.62 0.56 0.51 0.45 0.45 0.53 0.53 0.45 0.44 0.47 0.48", "LAK, whole hole": "0.00 0.00 0.00 0.00 0.00 0.00 0.00 0.00 0.01 0.03 0.10 0.26 0.43 0.61 0.79 0.92 0.95 1.03 1.17 1.02 0.82 1.03 1.52 1.48 0.95 0.62 0.50 0.44 0.40 0.38 0.37 0.38 0.39 0.38 0.36 0.38 0.43 0.42 0.35 0.36 0.38"}, "peaks_in_eV_(and_Mb)": {"r²SCAN, whole hole": "537.1 (1.22), 539.2 (1.63), 546.1 (0.45)", "r²SCAN, half a hole": "537.0 (1.32), 540.2 (1.34), 545.7 (0.55)", "LAK, whole hole": "537.0 (1.17), 539.2 (1.60), 546.2 (0.44)"}, "edge_eV": {"r²SCAN, whole hole": 533.49, "r²SCAN, half a hole": 533.6, "LAK, whole hole": 533.48}, "mean_energy_eV": {"r²SCAN, whole hole": 539.48, "r²SCAN, half a hole": 540.16, "LAK, whole hole": 539.45}}, "change_from_the_perfect_film_eV": {"edge": {"r²SCAN, whole hole": 1.58, "r²SCAN, half a hole": 1.78, "LAK, whole hole": 1.72}, "mean energy": {"r²SCAN, whole hole": 0.93, "r²SCAN, half a hole": 1.38, "LAK, whole hole": 1.01}}, "run_times": ["r²SCAN ground state, with core levels and field gradients, in VASP, 2 runs (154 to 155 atoms): 494 to 871 s each on 16 vCPUs (AMD EPYC).", "r²SCAN single point with a core hole, and its absorption at that density, in VASP, 2 runs (154 to 155 atoms): 1,303 to 2,012 s each on 16 vCPUs (AMD EPYC, Intel Xeon).", "r²SCAN single point with half a core hole, and its absorption at that density, in VASP, 2 runs (154 to 155 atoms): 1,250 to 1,329 s each on 16 vCPUs (AMD EPYC, Intel Xeon).", "LAK single point with a core hole, and its absorption at that density, in VASP, 2 runs (154 to 155 atoms): 1,536 to 1,923 s each on 16 vCPUs (AMD EPYC, Intel Xeon).", "LAK ground state, with core levels and field gradients, in VASP, 2 runs (154 to 155 atoms): 692 to 821 s each on 16 vCPUs (AMD EPYC, Intel Xeon)."]}